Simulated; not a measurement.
{"formula": "Ba4ZrTi3O12", "space_group": "R-3m", "property": "band gap", "method": {"name": "HSE06, without phonons or spin–orbit coupling, but for the values that name the coupling", "program": "dft", "known_error": "In our tests on 25 oxides of early transition metals to which it gave 2 to 4 eV, HSE06 missed the measured gap, mostly an edge of absorption, by 0.4 eV on average, and was usually too wide."}, "values": {"band_gap_eV": 3.64, "gap_type": "direct", "valence_top_at": "Γ", "conduction_bottom_at": "Γ", "least_direct_gap_eV": 3.64, "band_gap_with_spin_orbit_eV": 3.64}, "structure": {"cell": {"a": 5.836, "c": 28.728}, "sites": [["Ba", "6c", 0, 0, 0.1321], ["Ba", "6c", 0, 0, 0.28], ["Zr", "3a", 0, 0, 0], ["Ti", "3b", 0, 0, 0.5], ["Ti", "6c", 0, 0, 0.4076], ["O", "18h", 0.1496, 0.8504, 0.4568], ["O", "18h", 0.1633, 0.8367, 0.6249]], "relaxed_in": "r²SCAN", "starting_structure": "a calculated one from the Open Quantum Materials Database"}, "ground_state": {"method": "r²SCAN", "program": "dft", "energy_above_hull_meV_per_atom": 25, "band_gap_eV": 2.55, "magnetic_order": "none"}, "notes_on_the_results": {"notes": ["Spin–orbit coupling doesn't change the gap in r²SCAN on this structure, and so is taken not to change HSE06's."]}, "run_times": {"this_property": ["HSE06 single point (20 atoms, 32 k-points): 16 s on 16 vCPUs (AMD EPYC).", "r²SCAN+SOC single point with band energies (20 atoms, 32 k-points, with a search for the band edges over many further k-points): 12 s on 16 vCPUs (AMD EPYC).", "Together these used 7.5 vCPU-minutes.", "Of these, the runs added for a study of the band edges with spin–orbit coupling (methods run: r²SCAN+SOC) used 3.2 vCPU-minutes.", "A calculation may also rest on runs that weren't added for it."]}}